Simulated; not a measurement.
{"formula": "SrCa3Ir", "space_group": "C2/m", "property": "Bader charges", "method": {"name": "r²SCAN, with Bader's analysis of an all-electron density by linearised augmented plane waves (LAPW), on the structure that was relaxed by PAW", "program": "The DFT code, after a first analysis in the DFT code", "known_error": "LAPW is used since a first analysis by PAW showed a very flat density between the atoms. There a small change of the density can create, remove or multiply the electrons outside the atoms, and the DFT code warns that even a small error or strain can change an atom's charge by over 1 e. We give no figure for LAPW's own error, and these values are for one functional, one volume and one k-mesh, and for its default basis. A larger basis can still change or remove a faint maximum."}, "notes": ["Sites are numbered by element in the order of the structure's list, and are given only where an element's atoms differ by 0.05 e or more.", "A Bader charge is not an oxidation state: in a salt it's usually smaller, and in an alloy it also counts how the atoms share the space.", "Our own script averages the atoms' charges, and gives any maximum of the density on a bond between two like atoms of a non-metal or metalloid to those atoms.", "Electrons between the atoms, as in an electride, count as an atom's unless the density has a maximum there.", "The values leave out spin–orbit coupling."], "structure": {"cell": {"a": 12.513, "b": 9.052, "c": 8.411, "beta": 131.89}, "sites": [["Sr", "4i", 0.0535, 0, 0.3506], ["Ca", "4i", 0.4477, 0, 0.7626], ["Ca", "8j", 0.2408, 0.3028, 0.8045], ["Ir", "4i", 0.2562, 0, 0.8873]], "relaxed_in": "r²SCAN", "starting_structure": "a calculated one from the Alexandria database"}, "values": {"mean_charges_e": {"Sr": 1.0, "Ca": 0.79, "Ir": -3.38}, "charges_of_unlike_sites_e": {"Ca1": 0.94, "Ca2": 0.72}, "mean_basin_volumes_Å3": {"Sr": 28.9, "Ca": 28.7, "Ir": 62.4}}, "ground_state": {"method": "r²SCAN", "program": "dft", "energy_above_hull_meV_per_atom": null, "magnetic_order": null}, "notes_on_the_results": {"notes": ["LAPW finds no maxima of the density that belong to no atom, but a small change of the density could create some.", "A run by PAW on the same build, with a cutoff of 700 eV, has no electrons outside the atoms, and the same charges within 0.01 e."]}, "run_times": {"this_property": ["r²SCAN single point with Bader charges (10 atoms, 256 k-points): 15 s on 16 vCPUs (AMD EPYC).", "r²SCAN all-electron LAPW single point with Bader charges (10 atoms, 256 k-points): 2.8 min on 4 vCPUs (Intel Xeon).", "r²SCAN single point with Bader charges (10 atoms, 256 k-points, 700 eV cutoff): 95 s on 4 vCPUs (Intel Xeon).", "Together these used 22 vCPU-minutes."]}}